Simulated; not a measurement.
{"formula": "KMn2Cr3Te8", "space_group": "C2/m", "property": "electric field gradients and quadrupole couplings", "method": {"name": "r²SCAN+rVV10", "program": "dft", "known_error": "In our tests on 74 crystals, none a known magnet or with a U, 83 quadrupole couplings lay typically 10% from the measured ones, but small ones can be far off, and in four salts with nearly degenerate d orbitals Fe's Mössbauer splittings were mostly 1.6 to 3 times too large."}, "notes": ["The gradients are for atoms at rest. Vzz is the tensor's principal value of largest size. A coupling is the size of eQVzz/h, for the isotope's tabulated quadrupole moment Q (Stone, IAEA, INDC(NDS)-0833, 2021). A site's number counts its element's sites in the structure's order.", "Spin–orbit coupling is left out, which can move the gradients at and beside Te. In our tests it moved some heavy elements' by next to nothing, and Bi's in Bi₂Se₃ by over half.", "The gradients are those of the magnetic state, whose order, uneven filling of the orbitals or slight distortion can give a site a gradient or an asymmetry that the structure's symmetry forbids. Where it makes a site's atoms differ, the largest is given. An NQR line leaves out the hyperfine field of that order, which would split it.", "The remaining notes are on the crystal's structure and ground state.", "r²SCAN+rVV10 can give a metal moments that are too large, or that the real one lacks, and can choose the wrong order."], "caution": "Some of these results are doubtful; see the notes after them.", "structure": {"cell": {"a": 20.334, "b": 3.982, "c": 9.686, "beta": 105.02}, "sites": [["K", "2a", 0, 0, 0], ["Mn", "4i", 0.2054, 0, 0.8415], ["Cr", "2d", 0, 0.5, 0.5], ["Cr", "4i", 0.1593, 0, 0.4888], ["Te", "4i", 0.0716, 0, 0.6616], ["Te", "4i", 0.2595, 0, 0.3441], ["Te", "4i", 0.3378, 0, 0.0052], ["Te", "4i", 0.4129, 0, 0.6733]], "relaxed_in": "r²SCAN+rVV10", "starting_structure": "a calculated one, made by putting other elements into a structure from the Materials Project or the Crystallography Open Database and relaxing it with the learned potential PET-OMat"}, "values": {"sites": {"K": {"Vzz_1e21_V_per_m2": 1.06, "asymmetry": 0.4, "isotope": "39K", "quadrupole_coupling_size_MHz": 1.54, "highest_NQR_line_MHz": 0.792}, "Mn": {"Vzz_1e21_V_per_m2": -1.38, "asymmetry": 0.38, "Vzz_axis": "at 26° to its shortest bond (to Te)", "isotope": "55Mn", "quadrupole_coupling_size_MHz": 11.0, "highest_NQR_line_MHz": 3.23}, "Cr1": {"Vzz_1e21_V_per_m2": 0.79, "asymmetry": 0.94, "isotope": "53Cr", "quadrupole_coupling_size_MHz": 2.87, "highest_NQR_line_MHz": 1.63}, "Cr2": {"Vzz_1e21_V_per_m2": 0.59, "asymmetry": 0.03, "isotope": "53Cr", "quadrupole_coupling_size_MHz": 2.15, "highest_NQR_line_MHz": 1.08}, "Te1": {"Vzz_1e21_V_per_m2": 12.6, "asymmetry": 0.18}, "Te2": {"Vzz_1e21_V_per_m2": -9.49, "asymmetry": 0.25}, "Te3": {"Vzz_1e21_V_per_m2": -13.3, "asymmetry": 0.14}, "Te4": {"Vzz_1e21_V_per_m2": -7.09, "asymmetry": 0.28}}}, "ground_state": {"method": "r²SCAN+rVV10", "program": "dft", "energy_above_hull_meV_per_atom": 13, "magnetic_order": "ferromagnetic"}, "notes_on_the_results": {"notes": ["By Löwdin's projections, Mn's d orbitals hold 5.44 electrons, and dxy + dx²−y² − (dxz + dyz)/2 − dz² is −0.01, with z along the axis of Vzz. These counts move charge from anions to cations, so they compare only between sites with like neighbours, and to about 0.03 electron. A positive imbalance makes Vzz more positive, but uneven p orbitals, which aren't counted, often outweigh it.", "At K, Cr1, Cr2, Te1, Te2, Te3 and Te4, a coarser mesh of k-points may change the gradient by up to a quarter, or by 0.04 × 10²¹ V/m² where it is small.", "Where the asymmetry is near 1, Vzz's sign and axis say little."]}, "run_times": {"this_property": ["r²SCAN+rVV10 single point with electric field gradients, 2 runs (14 atoms, spin-polarised): 2.2 min (240 k-points) and 5.2 min (560 k-points) on 16 vCPUs (Intel Xeon).", "r²SCAN+rVV10 single point (14 atoms, 300 k-points, spin-polarised): 3.5 min on 16 vCPUs (Intel Xeon).", "Together these used 2.9 vCPU-hours."]}}